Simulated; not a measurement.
{"material": "amorphous Si₃₉Ca₃₆Mg₂₅", "family": "amorphous metals", "design": {"base": "Ca", "second": "Mg", "second_percent": 25, "third": "Si", "third_percent": 39, "fourth": null, "fourth_percent": 0}, "nominal_atomic_percent": {"Ca": 36.0, "Mg": 25.0, "Si": 39.0}, "method": "The learned potential PET-MAD-S 1.6 cooled 6 melts of about 100 atoms (starting temperature 1400 to 1800 K) at 15 to 19 K/ps, with its pressure corrected to DFT's, to 45% of their starting temperature, and then to 300 K in a few ps. r²SCAN then relaxed each glass's atoms and volume at 0 K. So fast a quench leaves more disorder than a real glass has, and the composition may really crystallise or unmix. VASP then calculated the cells in r²SCAN at one k-point, without spin. A cell counts as relaxed if no force is over 0.15 eV/Å. A learned potential proposes how the ions follow a strain, and directions in which it slides are pinned. That can leave one cell's modulus a fifth too high. The moduli are Voigt's averages, an upper bound. Neighbours are counted within the mean of their solid-angle shells, and their means are over the atoms. The mean bond length averages each kind of bond's median. In the list of neighbours alone, the pairs of Ca with any metal are instead counted up to the first minimum in each pair's radial distribution function, pooled over our metallic glasses: 5.02 Å for Ca–Ca and 4.54 Å for Ca–Mg. Those minima are broad, and cutoffs that were 0.1 Å shorter would lower the count around Ca by 2%. The longest of those pairs needn't touch. The solid-angle shells leave out a large atom's furthest neighbours, so the mean coordination number is under this list's average of 12.6, and the mean bond length is shorter than it would be over this list's pairs. Counts up to those minima weren't in the check against measurements. The formation energy is from the elements' crystals and molecules, whose runs had their own cutoff and k-meshes, with no correction.", "check_against_measurements": {"summary": "Against measurements on amorphous metals, this method's mean error, and its root-mean-square error in a change, were: density 3% high and 9% (31 cases); Young's modulus 9% low and 17% (58 cases, and 2 with no value). Over amorphous materials of all sorts, they were 1% high and 2% for 50 bond lengths, and 1% high and 13% for 53 coordination numbers. No formation energy or thermal conductivity was compared. Magnetisations were compared almost only for alloys rich in Fe, Co and Ni. The spins start parallel, so a dilute alloy can keep a moment here and really be no ferromagnet, as Co₄₅Y₅₅ did, with 0.12 T.", "properties": {"density": {"bar": "missed, with an error in a change of 9%, against a bar of 5.5% and 80% for predicting no change", "least_change_taken_as_resolved": "10%"}, "Young's modulus": {"bar": "missed, with an error in a change of 17% (20% among films), against a bar of 11% and 81% for predicting no change", "least_change_taken_as_resolved": "22%"}}}, "density_g_per_cm3": {"mean": 2.125, "standard_error": 0.007, "cells": 6}, "youngs_modulus_gpa": null, "mean_coordination": {"mean": 11.213, "standard_error": 0.018, "cells": 6}, "mean_bond_length_angstrom": {"mean": 3.206, "standard_error": 0.004, "cells": 6}, "formation_energy_ev_per_atom": {"mean": -0.269, "standard_error": 0.007, "cells": 6}, "reuss_lower_bound_on_youngs_modulus_gpa": null, "neighbours": {"Ca": {"Ca": {"number": 6.815, "median_distance_angstrom": 3.947}, "Mg": {"number": 4.106, "median_distance_angstrom": 3.553}, "Si": {"number": 5.574, "median_distance_angstrom": 3.12}}, "Mg": {"Ca": {"number": 5.913, "median_distance_angstrom": 3.553}, "Mg": {"number": 2.973, "median_distance_angstrom": 3.206}, "Si": {"number": 3.567, "median_distance_angstrom": 2.788}}, "Si": {"Ca": {"number": 5.145, "median_distance_angstrom": 3.12}, "Mg": {"number": 2.286, "median_distance_angstrom": 2.788}, "Si": {"number": 1.701, "median_distance_angstrom": 2.431}}}, "notes_on_the_results": {"why_null": "Values of youngs_modulus_gpa and reuss_lower_bound_on_youngs_modulus_gpa that aren't known to be sound are left out."}, "run_times": ["melt and quench on the learned potential PET-MAD-S 1.6 (with VASP's single points, to correct its pressure), 6 runs (100 atoms): 3,935 to 4,845 s each on 4 vCPUs (AMD EPYC, Intel Xeon).", "r²SCAN relaxation in VASP, 6 runs (100 atoms): 507 to 1,862 s each on 16 vCPUs (AMD EPYC, Intel Xeon).", "r²SCAN elastic constants in VASP, 6 runs (100 atoms): 1,152 to 1,721 s each on 16 vCPUs (AMD EPYC, Intel Xeon)."]}